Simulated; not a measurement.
{"formula": "FeRu4Ga3", "space_group": "I4/mmm", "property": "magnetic moments under pressure", "method": {"name": "r²SCAN, from cells of slightly less and more volume with the shape and atoms relaxed, at 0 K", "program": "dft", "known_error": "In our tests of r²SCAN on three strongly magnetic metals, the net moment's fall with pressure was within 12% of the measured one in two of them, but three times too small in YFe₂, and in 29 crystals whose d ln m/d ln V was 1 or more, another meta-GGA found no magnetic order in half, and typically differed by a factor of two in the rest."}, "notes": ["The remaining notes are on the crystal's structure and ground state.", "r²SCAN can give a metal moments that are too large, or that the real one lacks, and can choose the wrong order."], "values": {"log_moment_slope_with_log_volume": 1.05, "hydrostatic_bulk_modulus_GPa": 230}, "structure": {"cell": {"a": 4.218, "c": 11.968}, "sites": [["Fe", "2a", 0, 0, 0], ["Ru", "8g", 0, 0.5, 0.1239], ["Ga", "2b", 0, 0, 0.5], ["Ga", "4e", 0, 0, 0.2494]], "relaxed_in": "r²SCAN", "starting_structure": "a guess, made by putting other elements into another crystal's structure, and relaxing or resizing it with learned potentials"}, "ground_state": {"method": "r²SCAN", "program": "dft", "energy_above_hull_meV_per_atom": 0, "magnetic_order": "antiferromagnetic"}, "notes_on_the_results": {"notes": ["With 2% less and more volume (steps of 0.02 in ln V), and the shape and atoms relaxed, in the same magnetic order, the pressure changes by +4.83 and −4.38 GPa, which is a bulk modulus of 230 GPa. Each 1% of volume changes a by 0.34% and c by 0.33%.", "The integral of the spin density's size, which is 0.48 μB per atom, changes by −2.08% when squeezed and by +2.11% when stretched, so d ln m/d ln V is 1.05."]}, "run_times": {"this_property": ["r²SCAN relaxation in a fixed cell, 7 runs (16 atoms, 480 k-points, spin-polarised): from 33 s (1 step) to 62 s (3 steps) on 16 vCPUs, summing to 5.8 min."]}}